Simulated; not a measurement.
{"formula": "C7H12AgBrN2O7S", "space_group": "P-1", "property": "effective masses", "method": {"name": "r²SCAN+rVV10 without spin–orbit coupling or phonons, as the bare bands' conductivity masses, averaged over each edge's carriers at 300 K", "program": "The DFT code and BoltzTraP2 26.3.1"}, "notes": ["A carrier's mass is the harmonic mean over directions.", "The distance to the next band is the least at one k-point, among the states within 0.1 eV of the edge.", "A density-of-states mass gives the effective density of states at 300 K, and can lie under the conductivity mass where a band isn't parabolic.", "Values are capped at 50 mₑ. A heavier mass is only rough, and the interpolation's noise can make it far too light.", "Coordinates of k are in the reciprocal axes of the conventional cell.", "The remaining notes are on the crystal's structure and ground state.", "r²SCAN+rVV10 puts Cu's and Ag's filled d levels too high, so such a compound's gap is typically 0.6 to 1.1 eV too narrow, and can close."], "values": {"electron_mass_mₑ": 5.9, "electron_masses_by_direction_mₑ": {"along a": 2.0, "at 21° from the normal to the ac plane": "over 50", "at 23° from [01−1]": "over 50"}, "electron_density_of_states_mass_mₑ": 7.6, "effective_density_of_conduction_states_at_300_K_per_cm3": 5.2e+20, "conduction_bottom_at": "zone-boundary point k = (0, 0.5, 0)", "distance_to_the_next_conduction_band_eV": 0.34, "hole_mass_mₑ": 19, "hole_masses_by_direction_mₑ": {"at 11° from the normal to the bc plane": 11, "along [01−1]": 21, "at 11° from [011]": 48}, "hole_density_of_states_mass_mₑ": 9.2, "effective_density_of_valence_states_at_300_K_per_cm3": 7e+20, "valence_top_at": "zone-boundary point k = (0, 0.5, 0)", "distance_to_the_next_valence_band_eV": 0.04}, "structure": {"cell": {"a": 7.501, "b": 9.533, "c": 9.418, "alpha": 94.06, "beta": 105.17, "gamma": 94.17}, "sites": [["Ag", "2i", 0.0704, 0.3703, 0.1957], ["C", "2i", 0.1845, 0.1368, 0.027], ["C", "2i", 0.2383, 0.955, 0.8418], ["C", "2i", 0.2471, 0.9976, 0.9904], ["C", "2i", 0.2987, 0.824, 0.8076], ["C", "2i", 0.3122, 0.9083, 0.0997], ["C", "2i", 0.3637, 0.7361, 0.9176], ["C", "2i", 0.3675, 0.7788, 0.0624], ["O", "2i", 0.1029, 0.7678, 0.5327], ["O", "2i", 0.1292, 0.2131, 0.9228], ["O", "2i", 0.1734, 0.0365, 0.7341], ["O", "2i", 0.1875, 0.173, 0.1596], ["O", "2i", 0.3113, 0.3842, 0.4497], ["O", "2i", 0.3618, 0.6304, 0.6285], ["O", "2i", 0.4196, 0.8754, 0.58], ["N", "2i", 0.0623, 0.45, 0.7463], ["N", "2i", 0.2178, 0.1001, 0.4475], ["H", "2i", 0.1017, 0.3874, 0.8302], ["H", "2i", 0.02, 0.6136, 0.3413], ["H", "2i", 0.0837, 0.094, 0.4536], ["H", "2i", 0.1438, 0.1249, 0.7891], ["H", "2i", 0.1772, 0.484, 0.7157], ["H", "2i", 0.2185, 0.1, 0.3383], ["H", "2i", 0.2895, 0.0209, 0.4976], ["H", "2i", 0.2791, 0.198, 0.4956], ["H", "2i", 0.3208, 0.9416, 0.2137], ["H", "2i", 0.3163, 0.4763, 0.5029], ["H", "2i", 0.4124, 0.6364, 0.8897], ["H", "2i", 0.4258, 0.3822, 0.4189], ["S", "2i", 0.2945, 0.7721, 0.6222], ["Br", "2i", 0.4477, 0.6556, 0.2117]], "relaxed_in": "r²SCAN+rVV10", "starting_structure": "a measured one from the Crystallography Open Database"}, "ground_state": {"method": "r²SCAN+rVV10", "program": "dft", "energy_above_hull_meV_per_atom": 168, "magnetic_order": "none"}, "notes_on_the_results": {"notes": ["Electrons, whose edge lies at the zone-boundary point k = (0, 0.5, 0): 2.01 mₑ along a, 110 at 21° from the normal to the ac plane and 200 at 23° from [01−1], with a harmonic mean of 5.87. Their density-of-states mass, with all bands and valleys, is 7.58 mₑ. At the edge's own wavevector, the next band lies 0.58 eV higher. Among the states within 0.1 eV of the edge, that vertical distance falls to about 0.34 eV."], "on_the_method": {"known_error": "We have no test on crystals of molecules or on bands as narrow as its electrons' and holes', whose masses depend strongly on the functional, and whose real carriers often hop as small polarons."}}, "run_times": {"this_property": ["r²SCAN+rVV10 single point with band energies, 5 runs (62 atoms, 3×3×3 k-mesh): from 16 s (bands at 50 k-points) to 2.6 min (bands at 320 k-points) on 16 vCPUs, summing to 4.6 min.", "BoltzTraP2, band interpolation and Boltzmann transport (62 atoms, 5 bands, 368 irreducible k-points): 5 s on 4 vCPUs (Intel Xeon).", "Together these used 74 vCPU-minutes."]}}